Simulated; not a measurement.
{"material": "amorphous Ge₂₄Sb₈S₅₀Te₁₈", "nominal_atomic_percent": {"Ge": 24.0, "S": 50.0, "Sb": 8.0, "Te": 18.0}, "how_its_cells_were_made": "A learned potential (a NEP) cooled 6 melts of about 100 atoms (starting temperature 1200 K) at 0.7 K/ps, under 0.3 GPa, and another, PET-MAD, annealed them. VASP, in r²SCAN+rVV10 without spin, then relaxed each glass's atoms and volume at 0 K. The melts were cooled under a load, which was chosen to bring six trial glasses near their measured densities. So fast a quench leaves more disorder than a real glass has, and the composition may really crystallise or unmix.", "cell": "Number 6 of 6. One cell's values scatter about the glass's.", "atoms_in_the_cell": {"Ge": 24, "S": 50, "Sb": 8, "Te": 18}, "structure": {"method": "A learned potential's quench, last relaxed in r²SCAN+rVV10 by our DFT code.", "cubic_cell_side_angstrom": 14.215, "positions_angstrom": {"Ge": [[13.67, 7.19, 11.17], [1.33, 9.78, 10.99], [13.3, 2.25, 5.32], [4.22, 2.95, 1.67], [7.04, 4.64, 10.18], [7.3, 6.35, 7.21], [2.44, 1.78, 4.39], [0.22, 8.32, 8.11], [12.52, 4.5, 12.8], [0.47, 11.31, 0.89], [1.4, 2.56, 7.98], [12.1, 7.3, 5.58], [7.69, 2.98, 7.2], [3.61, 9.91, 1.08], [8.42, 12.65, 0.78], [5.06, 8.03, 13.5], [8.28, 9.08, 0.05], [11.2, 10.69, 0.52], [14.0, 0.3, 2.58], [11.47, 1.26, 12.26], [7.32, 9.93, 7.46], [4.54, 4.28, 7.73], [5.47, 4.57, 13.22], [12.25, 5.3, 8.21]], "S": [[7.68, 12.74, 12.92], [1.18, 7.9, 12.34], [2.25, 0.15, 2.89], [13.15, 10.57, 13.63], [13.3, 5.53, 6.08], [8.5, 1.91, 2.78], [4.47, 2.67, 12.59], [4.85, 8.1, 1.52], [7.05, 8.37, 12.58], [5.14, 6.15, 6.71], [8.52, 1.08, 6.46], [0.55, 4.54, 12.65], [11.16, 7.68, 7.56], [13.4, 2.68, 7.55], [1.52, 9.44, 1.63], [11.82, 6.56, 12.21], [2.37, 4.46, 7.28], [2.09, 3.01, 1.06], [7.81, 8.18, 6.1], [10.0, 9.83, 13.09], [7.55, 4.62, 12.35], [4.38, 2.81, 3.9], [10.62, 6.62, 4.06], [7.58, 10.66, 1.49], [5.51, 4.76, 1.22], [2.4, 8.6, 9.13], [4.84, 4.36, 9.92], [0.73, 3.24, 4.17], [10.37, 14.16, 10.83], [11.31, 3.12, 4.71], [10.64, 12.76, 1.11], [8.61, 7.34, 1.39], [5.53, 2.45, 6.97], [11.63, 9.25, 2.13], [8.76, 10.13, 9.13], [1.75, 12.61, 13.86], [13.4, 0.49, 13.12], [0.06, 5.94, 9.41], [8.34, 3.02, 9.35], [3.9, 9.91, 13.07], [4.21, 6.28, 12.44], [13.34, 0.1, 4.89], [8.48, 4.77, 6.15], [13.74, 12.13, 2.68], [7.75, 6.6, 9.37], [11.85, 3.17, 11.14], [13.3, 9.21, 10.18], [9.98, 1.6, 13.82], [5.54, 9.57, 8.72], [4.28, 11.74, 2.1]], "Sb": [[11.04, 10.26, 8.24], [0.06, 12.72, 11.96], [2.71, 11.91, 4.03], [9.51, 8.67, 3.26], [10.06, 1.02, 4.49], [1.57, 5.37, 0.52], [3.44, 10.56, 7.85], [8.2, 0.73, 11.88]], "Te": [[1.76, 7.31, 5.38], [3.71, 9.25, 5.29], [2.5, 0.6, 6.71], [5.37, 1.19, 0.12], [13.41, 5.86, 1.89], [7.2, 14.11, 2.66], [1.54, 2.26, 10.53], [0.01, 11.1, 6.85], [2.27, 13.81, 10.13], [13.88, 8.93, 4.5], [6.69, 13.63, 9.53], [10.85, 13.3, 7.81], [11.76, 3.83, 0.95], [4.86, 12.79, 5.74], [4.72, 12.83, 11.16], [13.6, 13.26, 8.58], [10.72, 11.46, 5.68], [7.51, 11.72, 5.54]]}}, "density": {"method": "The volume that VASP's r²SCAN+rVV10 gave after the learned potential's quench.", "known_error": "It was about 4% under the measured density in 32 chalcogenide glasses and films.", "g_per_cm3": 3.83}, "thermal_conductivity": {"method": "Calculated by the harmonic theory of Allen and Feldman, in r²SCAN+rVV10 without spin, by our plane-wave PAW DFT code. That relaxed the cell's atoms again at its volume, to 0.003 eV/Å, and found its force constants by perturbation theory, at 300 eV and Γ. They were interpolated to 4×4×4 wavevectors, with the long-ranged forces of the Born charges. A mode's diffusivity sums its couplings to the others by the heat flux, and we gave that sum's delta function a Gaussian's standard deviation of 0.49 meV, which is four spacings of the lower half of the modes. The modes have Bose–Einstein statistics, and the structure is frozen at every temperature. Anharmonicity, the long free paths of sound waves, any electrons' heat and a film's interfaces are left out.", "known_error": "It usually reads low, and it failed its check on changes. For about 35 chalcogenide glasses and films at room temperature, it gave a median of about 0.75 of the measured value, and 0.6 to 1.15 for eight in ten. Most bulk selenides read about 0.7, as did Ge₂Sb₂Te₅, the best-measured film, while one laboratory's films and two Te-rich glasses mostly read high. It followed the changes among bulk Ge–Ga–Se glasses, but among like tellurides it did worse than assuming none. Other temperatures are unchecked, and many such glasses soften or crystallise below 600 K.", "cautions": ["Some of these results are doubtful; see the notes after them."], "at_300_k_w_per_m_k": 0.184, "along_x_y_and_z_at_300_k_w_per_m_k": [0.221, 0.173, 0.159], "by_temperature_w_per_m_k": {"100 K": 0.156, "150 K": 0.17, "200 K": 0.178, "250 K": 0.182, "300 K": 0.184, "400 K": 0.187, "500 K": 0.188, "600 K": 0.189}, "notes_on_the_results": {"cautions": ["In this cell, some interpolated modes away from Γ are imaginary, and are left out."]}}, "dielectric_response": {"method": "Perturbation theory in r²SCAN+rVV10 by our DFT code, on one shifted k-point, with the ions' part from the harmonic modes at Γ. One soft mode can dominate that part in a cell.", "known_error": "These weren't checked against measurements, and defect levels in a quenched cell's gap can inflate them. In 99 chalcogenide cells the electronic constant was a median 6% above that of a method in VASP, and the static one 9%. In this cell, the program warned that the k-points may be too few for this response.", "electronic_dielectric_constant": 7.98, "static_dielectric_constant": 22.6, "mean_born_charges_e": {"Ge": 2.65, "S": -1.71, "Sb": 3.36, "Te": -0.26}}, "run_times": ["r²SCAN+rVV10 relaxation, perturbation theory with a field and Allen–Feldman sums in our DFT code (100 atoms): 700 s on 16 vCPUs (AMD EPYC)."]}